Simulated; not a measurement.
{"formula": "SrMgSn", "space_group": "P6_3mc", "property": "optical response and colour of a metal", "method": {"name": "r²SCAN", "program": "dft", "known_error": "In our tests on 21 metals, its reflectance near 633 nm missed the measured one by 4 percentage points in the median, but by 19 to 28 in copper, TiN and AuAl₂, and in an earlier test by 38 in VN."}, "notes": ["The spectrum is that of independent particles, without local fields or spin–orbit coupling. The free electrons' damping isn't calculated, but taken as 0.1 eV. The transitions between bands are smeared by 0.1 eV, and their lifetimes, which would smooth peaks and dips, are left out.", "A reflectance is a flat surface's at normal incidence, and the colour is that of its mirror reflection in daylight. They and ε are means over polarisations. The film is free-standing and has that mean ε, and the sunlight is AM1.5G. The sphere is far smaller than the wavelength, and a value for a range is a mean over photon energy. The dip is the lowest clear local minimum from 390 to 750 nm, and its place is only rough."], "caution": "Some of these results are doubtful; see the notes after them.", "structure": {"cell": {"a": 5.005, "c": 8.252}, "sites": [["Sr", "2a", 0, 0, 0], ["Mg", "2b", "1/3", "2/3", 0.2177], ["Sn", "2b", "1/3", "2/3", 0.7879]], "relaxed_in": "r²SCAN", "starting_structure": "a calculated one from the Alexandria database"}, "values": {"unscreened_plasma_energy_of_free_electrons_eV": null, "polarisation_of_plasmon_and_onset": "none, as they are those of the mean ε", "lowest_plasmon_eV": null, "interband_onset_eV": 1.08, "reflectance_percent": {"450 nm": 52, "550 nm": 61, "633 nm": 61, "650 nm": 60}, "permittivity_at_633_nm": {"ε1": 15, "ε2": 47}, "dip_in_reflectance": {"wavelength_nm": 420, "reflectance_percent": 51}, "interband_ε2": {"0.5 eV": 0.37, "0.75 eV": 0.25, "1 eV": 0.35, "1.25 eV": 5.5, "1.5 eV": 13, "2 eV": 45, "3 eV": 14, "5 eV": 4.3}, "colour_CIELAB": {"L*": 82, "a*": -3, "b*": 7, "C*": 8}, "sunlight_absorbed_by_an_opaque_piece_percent": 48, "daylight_through_a_10_nm_film_percent": 15, "width_of_hyperbolic_range_eV": 0.0, "absorption_of_a_small_sphere_in_water_um2_per_um3": {"400 to 700 nm": 13, "700 to 1350 nm": 1.1}, "mean_interband_ε2_from_800_to_2500_nm": 3.6}, "ground_state": {"method": "r²SCAN", "program": "dft", "energy_above_hull_meV_per_atom": 51, "magnetic_order": "none"}, "notes_on_the_results": {"notes": ["In this method it is a semimetal, whose few free carriers depend on how the Fermi level is smeared. Their plasma energy comes out about 0.8 eV (0.8 across c and 0.9 along c), which is too rough to count as a value, and the plasmon gets none either.", "Up to 8 eV, the mean ε₂ of the transitions between bands has a local peak of 47 at 2.0 eV. It first reaches 1 at 1.08 eV.", "At 633 nm, by axis, ε is 13 + 32i across c and 18 + 75i along c. Depending on the polarisation, it reflects 57% across c and 70% along c, a contrast of 13 points.", "The absorption of a small sphere of it in water has no strong, clear peak between 0.5 and 5 eV, but rises to 119 μm² per μm³ by 5 eV. The sphere's plasmon needs ε₁ near −3.5 and a small ε₂.", "From 2.70 eV to 3.19 eV, ε₁ is negative for one polarisation and positive for another, and that is the widest of several such stretches. But to count as hyperbolic it has to be larger in size than ε₂ in both, and no such range is 0.05 eV wide. Within that stretch it comes nearest at 2.92 eV, where ε is 2.4 + 15i across c and −6.9 + 10i along c.", "The remaining notes are on the crystal's structure and ground state.", "The crystal lies 51 meV per atom above another structure of this formula, a measured one (COD 1523525) in space group Pnma.", "The ground state's bands, in r²SCAN, touch or overlap only slightly, and that functional can close a real gap."]}, "run_times": {"this_property": ["r²SCAN single point with independent-particle optics (6 atoms, 486 k-points, 94 bands, k·p interpolation between the k-points): 2.1 min on 4 vCPUs (Intel Xeon)."]}}